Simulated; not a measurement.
{"material": "amorphous SiO₂/largely crystalline HfO₂ with an oxide layer of 75% Sc and 25% V", "family": "dipole layers between amorphous silica and largely crystalline hafnia", "design": {"dopant": "V", "codopant": "Sc", "share": 75}, "added_cations_1e14_per_cm2": {"Sc": 5.44, "V": 1.81}, "method": "Learned potentials made this structure. NEP89 quenched the two films, and PET-MAD relaxed them, and then, with every mass set to 25 u, melted the middle of the stack at 5000 K, held it at 3200 K for 4.5 ps, cooled it to 1400 K in 9 ps and then to 100 K, and relaxed it. r²SCAN at 500 eV (PAW, Γ point, dipole correction) then relaxed it for up to 12 steps, towards 0.12 eV/Å. Atoms tagged 0 stayed where the potentials put them, and those tagged 2 moved as one body. The undoped stacks' and crystalline oxides' values were calculated beforehand in the DFT code, with the same PAW files. A threshold shift is the vacuum step of a blank, which is the same stack with a layer of HfO₂, less this stack's.", "check_against_measurements": "This method missed its check: for six elements, differences between mean shifts were 0.32 V off, where 0.25 was allowed and predicting no change gives 0.44. That supports a large change's direction, and not its size. The other quantities are unchecked. Measured with Sc alone, in other stacks: −0.05 V for a whole film of its oxide, with fixed charge taken out (Adachi et al., ECS Transactions 11(4), 157, 2007). No measured shift was compared for V.", "limits": "There is no silicon channel, gate metal or fixed charge, and the layer was put at the interface by hand. The potentials have no explicit long-range electrostatics. PET-MAD's energies favour large dipoles more than r²SCAN's do, so it probably exaggerates differences between layers. The slab's free faces can set its gap. The melt's height is fixed by an assumed volume for each oxide, which the added thickness mostly repeats.", "note": "This is one small glass. Its step scatters from glass to glass by 0.6 to 1.2 V, depending on the layer, so only the mean of many is a prediction. A state's shares are as the DFT code divides it among the atoms, and another division would give other shares.", "zero_of_the_shifts": "The blank only adds HfO₂ to HfO₂, which should shift nothing, yet its vacuum step lies 0.26 ± 0.05 V from that of the stack with no layer, for an unknown cause. So the zero of these shifts is unsure by about that much, and those from the blank were mostly more negative than the measured ones. This layer's mean shift is negative from the blank and positive from the stack with no layer, so the calculation doesn't show which way it moves a threshold.", "threshold_shift_of_all_cells_V": {"mean": -0.195, "standard_error": 0.083, "cells": 126, "mean_from_the_stack_with_no_layer": 0.074}, "r2SCAN": {"vacuum_step_hafnia_less_silica_eV": -1.245, "slab_gap_eV": 2.225, "highest_filled_state_shares": {"O": 0.95, "Si": 0.0, "Hf": 0.04, "Sc": 0.0, "V": 0.0}, "lowest_empty_state_shares": {"O": 0.25, "Si": 0.0, "Hf": 0.03, "Sc": 0.01, "V": 0.71}, "threshold_shift_V": -0.125, "largest_force_left_eV_per_angstrom": 0.092, "dopants": {"Sc": {"effective_coordination_number": 4.84, "oxygen_bond_angstrom": 2.066, "share_of_its_oxygens_on_Si": 0.35, "share_of_its_oxygens_on_Hf": 0.65}, "V": {"effective_coordination_number": 4.14, "oxygen_bond_angstrom": 1.761, "share_of_its_oxygens_on_Si": 0.0, "share_of_its_oxygens_on_Hf": 0.9}}, "Si_O_Si_bridges": 42, "oxygens_on_one_Si": 12, "O_O_bonds": 0}, "structure_from_the_learned_potentials": {"cell_angstrom": [10.5, 10.5, 29.0], "elements": "O O Si O O O O Si Si O O Si O O O Si O O Si Si Si O O Si O O O Si O O Si Si O O O O O Si Si O O O Si Si O O Si O O Si O O O O O O O O O Si O Si Si O O O O Si Si O O Si Hf O O O Hf Hf O O O Hf O Hf O Hf Hf O O Hf Hf O O O O Hf O O O O Hf Hf O Hf Hf O O O O O O O O O Hf Hf Hf Hf O O O O O Hf O O Hf O O O O Hf O O O Hf Hf O O O Hf O O O O O Sc O Sc O V O O O O O O Sc Sc V Sc O O Sc O O", "tags": "1000101110101100011011011111001100111011010100010001010111100101000010001122121211112122222221222112121221121122111212221221111111121222112212211111111111111111111111", "positions_angstrom": [[9.814, 2.571, 10.854], [0.514, 7.755, 8.121], [7.578, 5.099, 6.16], [5.448, 2.96, 7.514], [0.138, 10.061, 17.199], [6.96, 9.418, 5.942], [9.115, 8.268, 11.257], [0.173, 3.214, 12.104], [2.662, 0.537, 9.578], [1.35, 4.02, 5.575], [10.267, 0.047, 11.304], [0.034, 3.964, 6.56], [1.287, 1.412, 9.633], [6.032, 4.443, 11.838], [3.249, 5.728, 5.805], [6.077, 6.374, 8.413], [7.47, 6.648, 5.586], [9.68, 6.224, 9.666], [10.257, 1.232, 10.084], [3.808, 7.034, 6.57], [5.397, 3.119, 11.125], [4.402, 2.182, 15.002], [5.039, 7.69, 5.741], [7.698, 0.163, 14.469], [0.316, 6.432, 11.988], [7.852, 0.005, 10.623], [6.32, 2.011, 10.38], [5.118, 1.483, 13.725], [6.71, 7.757, 7.846], [0.316, 5.029, 7.751], [6.442, 0.432, 9.921], [0.124, 0.374, 15.807], [4.504, 6.445, 7.944], [2.979, 3.756, 7.646], [5.639, 9.01, 19.869], [2.898, 0.153, 11.135], [9.693, 3.979, 13.119], [4.164, 3.02, 8.471], [9.423, 6.689, 11.193], [8.363, 9.898, 13.181], [4.05, 3.232, 5.323], [1.792, 6.073, 9.813], [5.555, 2.891, 5.907], [8.803, 9.76, 11.642], [9.461, 0.794, 8.754], [3.743, 1.508, 8.879], [9.966, 0.881, 7.224], [5.36, 9.936, 10.57], [0.534, 10.145, 6.911], [2.902, 4.169, 6.055], [2.411, 9.718, 8.651], [6.19, 6.29, 9.979], [6.595, 4.036, 5.395], [8.091, 6.005, 11.788], [0.008, 2.388, 6.947], [9.081, 0.806, 15.21], [3.021, 5.099, 15.029], [1.378, 4.094, 11.507], [2.972, 6.092, 12.293], [0.559, 6.25, 8.762], [9.084, 4.483, 5.994], [6.489, 5.996, 11.53], [1.488, 8.949, 7.565], [4.448, 3.714, 9.923], [8.576, 0.774, 6.414], [6.12, 1.372, 5.732], [6.996, 5.216, 7.695], [7.029, 0.372, 6.668], [1.695, 5.703, 11.434], [2.605, 8.134, 6.679], [6.599, 0.377, 8.293], [6.583, 7.89, 6.222], [4.105, 3.854, 16.01], [5.453, 0.102, 17.842], [6.501, 5.563, 23.669], [1.582, 0.315, 21.863], [4.426, 3.868, 19.494], [2.693, 9.062, 22.145], [8.081, 3.394, 15.379], [9.359, 3.813, 21.665], [8.262, 5.544, 19.995], [1.591, 5.523, 18.551], [2.701, 7.241, 18.164], [9.428, 3.794, 19.556], [4.059, 2.065, 23.634], [1.805, 9.132, 18.165], [0.106, 0.311, 23.25], [4.112, 0.315, 21.669], [9.307, 2.064, 23.625], [2.696, 2.064, 22.154], [7.943, 5.562, 22.142], [9.306, 5.567, 23.621], [6.502, 9.058, 23.67], [3.033, 9.117, 19.916], [1.25, 2.063, 23.677], [5.357, 0.309, 23.254], [4.109, 3.812, 21.67], [2.851, 9.236, 16.333], [7.781, 7.803, 18.124], [6.828, 3.81, 21.862], [4.359, 7.286, 19.448], [5.356, 7.31, 23.248], [5.607, 5.0, 15.284], [5.357, 3.811, 23.255], [7.945, 2.062, 22.147], [0.041, 6.81, 17.669], [2.392, 8.896, 12.831], [1.579, 3.813, 21.864], [2.976, 5.475, 20.035], [5.324, 8.055, 17.61], [9.356, 7.311, 21.658], [6.829, 0.311, 21.86], [4.719, 2.339, 12.391], [4.211, 7.841, 14.68], [4.892, 9.179, 16.04], [0.104, 3.812, 23.253], [9.922, 3.077, 14.859], [2.693, 5.564, 22.148], [1.248, 5.565, 23.671], [9.36, 0.316, 21.663], [5.387, 5.619, 19.308], [4.107, 7.31, 21.664], [6.502, 2.059, 23.674], [4.191, 0.426, 19.528], [5.463, 2.085, 19.729], [8.206, 2.026, 20.03], [9.493, 0.171, 19.555], [5.622, 3.505, 17.502], [2.961, 2.195, 19.973], [0.298, 7.406, 14.991], [0.19, 8.96, 19.494], [0.104, 7.312, 23.245], [8.176, 9.027, 20.093], [1.576, 7.313, 21.853], [4.059, 9.06, 23.62], [7.943, 9.061, 22.14], [7.176, 4.627, 16.516], [2.651, 0.463, 18.194], [6.827, 7.312, 21.852], [1.251, 9.059, 23.67], [9.331, 7.23, 19.55], [9.308, 9.063, 23.615], [4.057, 5.565, 23.625], [0.448, 3.907, 18.21], [8.364, 6.234, 16.009], [0.248, 5.734, 19.956], [4.306, 9.187, 12.086], [0.711, 2.039, 13.135], [6.89, 1.953, 18.39], [0.678, 1.891, 16.127], [6.833, 9.139, 18.572], [4.575, 10.449, 13.646], [6.792, 9.729, 15.415], [0.897, 10.132, 14.586], [0.141, 4.762, 15.699], [8.14, 3.62, 18.03], [3.038, 3.92, 17.862], [1.469, 0.147, 12.636], [2.106, 8.336, 14.672], [10.06, 6.329, 16.023], [1.627, 2.229, 18.264], [5.633, 7.036, 12.418], [7.916, 0.112, 18.227], [4.331, 6.052, 13.795], [0.146, 1.763, 19.45], [6.758, 1.375, 13.902]]}, "structure_after_r2SCAN": {"cell_angstrom": [10.5, 10.5, 29.0], "elements": "O O Si O O O O Si Si O O Si O O O Si O O Si Si Si O O Si O O O Si O O Si Si O O O O O Si Si O O O Si Si O O Si O O Si O O O O O O O O O Si O Si Si O O O O Si Si O O Si Hf O O O Hf Hf O O O Hf O Hf O Hf Hf O O Hf Hf O O O O Hf O O O O Hf Hf O Hf Hf O O O O O O O O O Hf Hf Hf Hf O O O O O Hf O O Hf O O O O Hf O O O Hf Hf O O O Hf O O O O O Sc O Sc O V O O O O O O Sc Sc V Sc O O Sc O O", "tags": "1000101110101100011011011111001100111011010100010001010111100101000010001122121211112122222221222112121221121122111212221221111111121222112212211111111111111111111111", "positions_angstrom": [[9.829, 2.622, 10.761], [0.514, 7.755, 8.121], [7.578, 5.099, 6.16], [5.448, 2.96, 7.514], [0.084, 10.115, 17.036], [6.96, 9.418, 5.942], [9.162, 8.276, 11.108], [0.2, 3.269, 11.994], [2.665, 0.54, 9.56], [1.35, 4.02, 5.575], [10.284, 0.075, 11.267], [0.034, 3.964, 6.56], [1.3, 1.425, 9.62], [6.047, 4.446, 11.826], [3.249, 5.728, 5.805], [6.077, 6.374, 8.413], [7.47, 6.648, 5.586], [9.693, 6.165, 9.666], [10.269, 1.255, 10.056], [3.808, 7.034, 6.57], [5.408, 3.126, 11.098], [4.428, 2.067, 14.911], [5.039, 7.69, 5.741], [7.704, 0.113, 14.332], [0.361, 6.465, 11.942], [7.867, 0.032, 10.61], [6.331, 2.019, 10.355], [5.125, 1.411, 13.608], [6.71, 7.757, 7.846], [0.316, 5.029, 7.751], [6.451, 0.436, 9.916], [0.085, 0.406, 15.63], [4.504, 6.445, 7.944], [2.979, 3.756, 7.646], [5.645, 9.016, 19.578], [2.945, 0.162, 11.097], [9.702, 4.049, 12.972], [4.164, 3.02, 8.471], [9.451, 6.694, 11.169], [8.417, 9.808, 13.108], [4.05, 3.232, 5.323], [1.828, 6.111, 9.752], [5.555, 2.891, 5.907], [8.843, 9.747, 11.565], [9.461, 0.794, 8.754], [3.743, 1.508, 8.879], [9.966, 0.881, 7.224], [5.391, 9.92, 10.568], [0.534, 10.145, 6.911], [2.902, 4.169, 6.055], [2.411, 9.718, 8.651], [6.223, 6.276, 9.971], [6.595, 4.036, 5.395], [8.124, 6.041, 11.804], [0.008, 2.388, 6.947], [9.041, 0.823, 15.072], [2.988, 5.0, 14.776], [1.43, 4.134, 11.429], [3.025, 6.188, 12.147], [0.559, 6.25, 8.762], [9.084, 4.483, 5.994], [6.53, 5.997, 11.517], [1.488, 8.949, 7.565], [4.455, 3.729, 9.911], [8.576, 0.774, 6.414], [6.12, 1.372, 5.732], [6.996, 5.216, 7.695], [7.029, 0.372, 6.668], [1.729, 5.743, 11.359], [2.605, 8.134, 6.679], [6.599, 0.377, 8.293], [6.583, 7.89, 6.222], [4.08, 3.801, 15.788], [5.408, 0.1, 17.555], [6.508, 5.561, 23.367], [1.589, 0.313, 21.561], [4.426, 3.867, 19.213], [2.7, 9.06, 21.843], [8.017, 3.402, 15.122], [9.366, 3.811, 21.363], [8.25, 5.548, 19.687], [1.574, 5.526, 18.265], [2.673, 7.239, 17.869], [9.422, 3.786, 19.265], [4.066, 2.063, 23.331], [1.791, 9.13, 17.938], [0.114, 0.309, 22.948], [4.119, 0.313, 21.367], [9.315, 2.062, 23.322], [2.703, 2.062, 21.852], [7.95, 5.56, 21.839], [9.313, 5.565, 23.318], [6.51, 9.056, 23.368], [3.043, 9.104, 19.629], [1.257, 2.061, 23.375], [5.365, 0.307, 22.952], [4.117, 3.81, 21.368], [2.797, 9.254, 16.098], [7.777, 7.813, 17.808], [6.836, 3.808, 21.56], [4.351, 7.282, 19.144], [5.364, 7.308, 22.946], [5.563, 4.98, 15.072], [5.364, 3.809, 22.953], [7.952, 2.06, 21.845], [-0.006, 6.84, 17.392], [2.35, 8.908, 12.687], [1.587, 3.811, 21.562], [2.971, 5.473, 19.734], [5.29, 8.055, 17.336], [9.364, 7.309, 21.356], [6.836, 0.309, 21.558], [4.697, 2.323, 12.328], [4.13, 7.816, 14.491], [4.833, 9.215, 15.788], [0.112, 3.81, 22.951], [9.889, 3.124, 14.696], [2.7, 5.562, 21.845], [1.256, 5.563, 23.369], [9.368, 0.314, 21.36], [5.382, 5.622, 19.003], [4.114, 7.308, 21.361], [6.509, 2.057, 23.372], [4.186, 0.436, 19.242], [5.455, 2.075, 19.455], [8.193, 2.024, 19.728], [9.488, 0.157, 19.234], [5.608, 3.508, 17.27], [2.957, 2.205, 19.685], [0.179, 7.44, 14.717], [0.184, 8.945, 19.253], [0.111, 7.31, 22.943], [8.16, 9.033, 19.783], [1.583, 7.311, 21.551], [4.066, 9.058, 23.318], [7.95, 9.059, 21.837], [7.141, 4.634, 16.275], [2.624, 0.459, 17.945], [6.834, 7.31, 21.55], [1.258, 9.057, 23.368], [9.317, 7.23, 19.256], [9.316, 9.061, 23.313], [4.065, 5.563, 23.323], [0.439, 3.9, 17.944], [8.277, 6.259, 15.725], [0.244, 5.743, 19.665], [4.287, 9.087, 12.004], [0.712, 2.091, 13.027], [6.882, 1.952, 18.113], [0.663, 1.913, 15.919], [6.815, 9.133, 18.268], [4.573, 10.375, 13.567], [6.792, 9.677, 15.259], [0.848, 10.132, 14.432], [0.115, 4.816, 15.503], [8.146, 3.611, 17.738], [3.018, 3.918, 17.594], [1.509, 0.208, 12.56], [2.04, 8.294, 14.483], [9.968, 6.371, 15.767], [1.612, 2.228, 18.011], [5.675, 7.057, 12.374], [7.886, 0.113, 17.926], [4.341, 6.018, 13.659], [0.127, 1.767, 19.191], [6.763, 1.3, 13.717]]}, "run_times": ["melt and quench of 2 cells with the learned potential PET-MAD, 64 runs (166 atoms): 2,687 to 6,491 s each on 4 vCPUs (AMD EPYC, Intel Xeon).", "r²SCAN relaxation, 128 runs (166 atoms): 112 to 1,077 s each on 16 vCPUs (AMD EPYC, Intel Xeon).", "HSE06 single point, 4 runs (166 atoms): 555 to 1,062 s each on 16 vCPUs (AMD EPYC, Intel Xeon)."]}